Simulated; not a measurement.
{"series": "Ir(CH2CHCH2)3* → Ir(CH2CHCH2)2* + CH2CHCH2* on Ir(211)", "what_changes": "the layer that covers the face", "about": "These values are gathered from the members' own records, and the series may have further members that aren't given here. A pair of members is compared in the methods that have both. The methods disagree on it if two put it in opposite orders, each by more than any stated margin, and it's otherwise too close to tell if one is within that margin. Signs are counted likewise. A percentage is null where the mean size is within the margin. Agreement between methods doesn't show that they're right.", "quantities": [{"quantity": "the top above the free molecule, in eV", "methods_and_checks": ["Plane-wave PAW DFT. rev-vdW-DF2 made the structures and vibrations, from starts that learned potentials proposed, and r²SCAN+rVV10, optB88-vdW and RPBE are single points on those structures. optB88-vdW is close kin to rev-vdW-DF2, so their agreement shows little. RPBE has no dispersion, so it binds large fragments too weakly, to the slab and to each other. A star marks what is adsorbed. Energies are electronic, with no zero-point energy unless they say so. PET-MAD ran with D3 dispersion. A covered cell keeps its whole layer, and no barrier to getting through that is counted. Against 15 barriers of small molecules on Ru, Rh, Ir and NiAl, derived from measurements (three are those of functionals that match molecular beams, one of them RPBE), the mean absolute error was 0.41 eV (46% of the mean size) in rev-vdW-DF2, 0.50 (55%) in r²SCAN+rVV10, 0.35 (39%) in optB88-vdW and 0.16 (18%) in RPBE. On average rev-vdW-DF2 put the 7 from the gas 0.56 eV (77%) too low, the 5 splittings on the surface 0.29 eV (31%) too low and the 3 recombinations 0.28 eV (22%) too high. In rev-vdW-DF2, 29 differences between them of over 0.2 eV (0.87 on average) were 58% off, and 86% had the right sign. So rev-vdW-DF2 missed our pass mark (0.2 eV and 25%, with differences under 50% off and 85% right in sign). RPBE met it. Trends between faces are barely tested. No measured case had a halogen, a precursor or a large ligand, or was on Mo or a silicide. That check is of clean faces. Among spectators only two values were checked, water's binding among O on Ru and CO's barrier to burning among O on Rh (with 0.44 of a layer, against the measured 0.5), and the mean absolute error was 0.18 eV (20% of the mean size) in rev-vdW-DF2, 0.33 (37%) in r²SCAN+rVV10, 0.18 (21%) in optB88-vdW and 0.27 (30%) in RPBE. These are too few for a pass."], "members": [{"member": "none", "rev-vdW-DF2": -5.31, "r²SCAN+rVV10": -6.09, "optB88-vdW": -5.13, "RPBE": -2.7}, {"member": "CH2CHCH2*, 4 in the cell, or 2.2 a nm²", "rev-vdW-DF2": -2.29, "r²SCAN+rVV10": -2.78, "optB88-vdW": -2.3, "RPBE": 1.06}, {"member": "H*, 10 in the cell, or 5.5 a nm²", "note": "Its own record lists doubts.", "rev-vdW-DF2": -3.35, "r²SCAN+rVV10": -4.09, "optB88-vdW": -3.13, "RPBE": -0.5}, {"member": "CO*, 14 in the cell, or 7.7 a nm²", "note": "Its own record lists doubts.", "rev-vdW-DF2": -2.13, "r²SCAN+rVV10": -2.8, "optB88-vdW": -2.16, "RPBE": 2.2}, {"member": "NH*, 14 in the cell, or 7.7 a nm²", "rev-vdW-DF2": -1.32, "r²SCAN+rVV10": -2.11, "optB88-vdW": -1.18, "RPBE": 2.4}, {"member": "O*, 14 in the cell, or 7.7 a nm²", "rev-vdW-DF2": -1.36, "r²SCAN+rVV10": -2.18, "optB88-vdW": -1.32, "RPBE": 2.26}], "agreement": {"margin": 0.05, "all methods but RPBE": {"on_each_member's_sign": {"agree": 6, "disagree": 0}, "on_each_pair's_order": {"agree": 13, "disagree": 0, "too_close_to_tell": 2}}, "all methods": {"on_each_member's_sign": {"agree": 2, "disagree": 4}, "on_each_pair's_order": {"agree": 13, "disagree": 0, "too_close_to_tell": 2}}, "r²SCAN+rVV10 against rev-vdW-DF2": {"on_each_member's_sign": {"agree": 6, "disagree": 0}, "on_each_pair's_order": {"agree": 13, "disagree": 0, "too_close_to_tell": 2}, "mean_difference": -0.715, "mean_absolute_difference_as_percent_of_the_mean_size": 27.2, "mean_absolute_difference_in_changes_between_members_as_percent_of_their_mean_size": 7.9}, "optB88-vdW against rev-vdW-DF2": {"on_each_member's_sign": {"agree": 6, "disagree": 0}, "on_each_pair's_order": {"agree": 14, "disagree": 0, "too_close_to_tell": 1}, "mean_difference": 0.09, "mean_absolute_difference_as_percent_of_the_mean_size": 3.9, "mean_absolute_difference_in_changes_between_members_as_percent_of_their_mean_size": 7.4}, "RPBE against rev-vdW-DF2": {"on_each_member's_sign": {"agree": 2, "disagree": 4}, "on_each_pair's_order": {"agree": 14, "disagree": 0, "too_close_to_tell": 1}, "mean_difference": 3.41, "mean_absolute_difference_as_percent_of_the_mean_size": 129.9, "mean_absolute_difference_in_changes_between_members_as_percent_of_their_mean_size": 44.0}}}]}